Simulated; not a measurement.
{"formula": "Li4ScSbO6", "space_group": "C2", "property": "electric field gradients and quadrupole couplings", "method": {"name": "r²SCAN", "program": "dft", "known_error": "In our tests on 74 crystals, 83 quadrupole couplings of various elements lay typically 10% from the measured ones, and within 25% four times in five, though small ones can be far off."}, "notes": ["The gradients are for atoms at rest. Vzz is the tensor's principal value of largest size. A coupling is the size of eQVzz/h, for the isotope's tabulated quadrupole moment Q (Stone, IAEA, INDC(NDS)-0833, 2021). A site's number counts its element's sites in the structure's order.", "Spin–orbit coupling is left out, which can move the gradients at and beside Sb. In our tests it moved some heavy elements' by next to nothing, and Bi's in Bi₂Se₃ by over half.", "The remaining notes are on the crystal's structure and ground state.", "The gap in r²SCAN is typically 20 to 30% too narrow, by our tests."], "values": {"sites": {"Li1": {"Vzz_1e21_V_per_m2": 0.134, "asymmetry": 0.09, "isotope": "7Li", "quadrupole_coupling_size_MHz": 0.13, "highest_NQR_line_MHz": 0.065}, "Li2": {"Vzz_1e21_V_per_m2": 0.065, "asymmetry": 0.4, "isotope": "7Li", "quadrupole_coupling_size_MHz": 0.063, "highest_NQR_line_MHz": 0.032}, "Li3": {"Vzz_1e21_V_per_m2": -0.085, "asymmetry": 0.26, "isotope": "7Li", "quadrupole_coupling_size_MHz": 0.082, "highest_NQR_line_MHz": 0.041}, "Li4": {"Vzz_1e21_V_per_m2": 0.03, "asymmetry": 0.64, "isotope": "7Li", "quadrupole_coupling_size_MHz": 0.029, "highest_NQR_line_MHz": 0.015}, "Sc": {"Vzz_1e21_V_per_m2": 1.72, "asymmetry": 0.13, "isotope": "45Sc", "quadrupole_coupling_size_MHz": 9.14, "highest_NQR_line_MHz": 1.96}, "Sb": {"Vzz_1e21_V_per_m2": -1.25, "asymmetry": 0.71, "Vzz_axis": "at 20° to its shortest bond (to O)", "isotope": "121Sb", "quadrupole_coupling_size_MHz": 16.4, "highest_NQR_line_MHz": 4.55}, "O1": {"Vzz_1e21_V_per_m2": 7.22, "asymmetry": 0.09, "isotope": "17O", "quadrupole_coupling_size_MHz": 4.47, "highest_NQR_line_MHz": 1.34}, "O2": {"Vzz_1e21_V_per_m2": 7.31, "asymmetry": 0.15, "isotope": "17O", "quadrupole_coupling_size_MHz": 4.53, "highest_NQR_line_MHz": 1.35}, "O3": {"Vzz_1e21_V_per_m2": 7.16, "asymmetry": 0.11, "isotope": "17O", "quadrupole_coupling_size_MHz": 4.43, "highest_NQR_line_MHz": 1.33}}}, "structure": {"cell": {"a": 5.264, "b": 9.088, "c": 5.191, "beta": 110.01}, "sites": [["Li", "2a", 0, 0, 0], ["Li", "2a", 0, 0.3165, 0], ["Li", "2a", 0, 0.6467, 0], ["Li", "2b", 0, 0.1562, 0.5], ["Sc", "2b", 0, 0.8233, 0.5], ["Sb", "2b", 0, 0.4889, 0.5], ["O", "4c", 0.2255, 0.6484, 0.7364], ["O", "4c", 0.2349, 0.4849, 0.2705], ["O", "4c", 0.2422, 0.3361, 0.7334]], "relaxed_in": "r²SCAN", "starting_structure": "a calculated one from the Open Quantum Materials Database"}, "ground_state": {"method": "r²SCAN", "program": "dft", "energy_above_hull_meV_per_atom": 8, "magnetic_order": "none"}, "notes_on_the_results": {"notes": ["By Löwdin's projections, Sb's p orbital along the axis of Vzz holds 0.62 electrons, and the two across it 0.62 each on average. These counts move charge from anions to cations, so they compare only between sites with like neighbours, and to about 0.03 electron. In our tests an imbalance of under 0.2 electron followed the gradient poorly."]}, "run_times": {"this_property": ["r²SCAN single point with electric field gradients (12 atoms, 7×7×7 k-mesh): 24 s on 4 vCPUs (Intel Xeon).", "r²SCAN single point (12 atoms, 7×7×7 k-mesh): 33 s on 4 vCPUs (Intel Xeon).", "Together these used 3.8 vCPU-minutes."]}}